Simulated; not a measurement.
{"formula": "MnPaP2N6", "space_group": "C2/c", "property": "magnetic ordering temperature, exchange couplings and magnons", "method": {"name": "r²SCAN linear response, with a classical Monte Carlo", "program": "The DFT code and UppASD 6.0.2"}, "notes": ["The spins are turned slightly, with all the electrons free to relax, and the energy is mapped on E = −Σ J e·e over pairs of unit vectors, so a positive J favours parallel spins.", "The magnons are from linear spin-wave theory without anisotropy.", "The Curie–Weiss temperature is much rougher than an ordering temperature, and can have the wrong sign where couplings compete.", "A coupling's neighbours are the number of such pairs that an atom of its first site has, on average.", "With the same couplings, quantum spins S would have mean-field and Curie–Weiss temperatures (S + 1)/S times as large as these classical ones.", "The values leave out spin–orbit coupling.", "The remaining notes are on the crystal's structure and ground state.", "Few compounds of Pa have been made, so a missing competing phase is likelier than usual.", "r²SCAN can choose the wrong magnetic order, or give one to a crystal that really has none."], "caution": "The crystal's structure or ground state is in some doubt; see the notes after the results.", "values": {"neel_temperature_K": 59, "mean_field_temperature_K": 198, "curie_weiss_temperature_K": -225, "model_keeps_the_order": true, "magnon_bandwidth_meV": 26, "fastest_magnon_speed_km_per_s": 10, "slowest_magnon_speed_km_per_s": 3.8, "mean_spins_with_what_they_induce_μB": {"Mn": 3.92}, "chief_couplings": [{"pair": "Mn–Mn", "distance_Å": 3.07, "neighbours": 2, "spins": "opposed", "J_meV": -24.9}, {"pair": "Mn–Mn", "distance_Å": 5.19, "neighbours": 2, "spins": "parallel", "J_meV": -0.5}, {"pair": "Mn–Mn", "distance_Å": 5.61, "neighbours": 2, "spins": "opposed", "J_meV": -1.7}, {"pair": "Mn–Mn", "distance_Å": 6.66, "neighbours": 4, "spins": "parallel", "J_meV": -0.5}]}, "structure": {"cell": {"a": 9.848, "b": 8.957, "c": 5.188, "beta": 107.22}, "sites": [["Mn", "4e", 0, 0.092, 0.25], ["Pa", "4e", 0, 0.6947, 0.25], ["P", "8f", 0.2133, 0.4095, 0.2796], ["N", "8f", 0.1147, 0.0956, 0.6297], ["N", "8f", 0.132, 0.258, 0.1562], ["N", "8f", 0.1498, 0.47, 0.5225]], "relaxed_in": "r²SCAN", "starting_structure": "a calculated one from the Alexandria database"}, "ground_state": {"method": "r²SCAN", "program": "dft", "energy_above_hull_meV_per_atom": 0, "magnetic_order": "antiferromagnetic"}, "notes_on_the_results": {"notes": ["In this calculation it is an insulator.", "All of one atom's couplings add up to: Mn +51.2 meV. In such a sum each counts as positive where it favours this order. The model fades them out between 7 and 14 Å, and each sum is of the faded ones, though the chief couplings are given whole. In the model, parallel spins lie 55 meV per spin above this order, with the structure held.", "In the model this order is stable against every small turn, so no spiral, canting or other order lies lower.", "The response is on a k-mesh of 144 points, with a smearing of 0.05 eV.", "For Cr, Mn, Fe and Ni, r²SCAN's couplings are usually too strong (judging by Alaei et al., arXiv:2504.15764). Classical spins order too low, which partly hides that in the temperature.", "The remaining notes are on the crystal's structure and ground state.", "Without a U, the gap in r²SCAN of a compound with moments on an open d shell can be several times too narrow."]}, "run_times": {"this_property": ["r²SCAN single point (20 atoms, 75 k-points, spin-polarised, light settings): 13 s on 16 vCPUs (Intel Xeon).", "r²SCAN single point with exchange couplings (20 atoms, 144 k-points, spin-polarised): 4.9 min on 16 vCPUs (Intel Xeon).", "UppASD, classical Heisenberg Monte Carlo temperature scan with the model's ground state and spin waves (2 spins and 102 couplings per cell, supercells of some thousands of spins): 92 s on 2 vCPUs (AMD EPYC).", "Together these used 84 vCPU-minutes."]}}